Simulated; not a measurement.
{"formula": "Y4Au2Zn", "space_group": "R-3m", "property": "Bader charges", "method": {"name": "r²SCAN, with Bader's analysis of the density", "program": "our DFT code", "known_error": "In our tests on over 100 crystals, our DFT code's and VASP's mean charges of an element differed by 0.01 e in the median, and by about 0.3 e at most, in perchlorates, where our DFT code's match a calculation with all the electrons."}, "notes": ["A Bader charge is not an oxidation state: in a salt it's usually smaller, and in an alloy it also counts how the atoms share the space.", "Our own script averages the atoms' charges, and gives any maximum of the density on a bond between two like atoms of a non-metal or metalloid to those atoms.", "Electrons between the atoms, as in an electride, count as an atom's unless the density has a maximum there.", "The values leave out spin–orbit coupling."], "values": {"mean_charges_e": {"Y": 1.58, "Au": -2.59, "Zn": -1.12}, "mean_basin_volumes_Å3": {"Y": 18.2, "Au": 40.2, "Zn": 24.5}}, "structure": {"cell": {"a": 5.01, "c": 24.524}, "sites": [["Y", "6c", 0, 0, 0.1258], ["Y", "6c", 0, 0, 0.3765], ["Au", "6c", 0, 0, 0.2492], ["Zn", "3a", 0, 0, 0]], "relaxed_in": "r²SCAN", "starting_structure": "a calculated one from the Alexandria database"}, "ground_state": {"method": "r²SCAN", "program": "our DFT code", "energy_above_hull_meV_per_atom": 91, "magnetic_order": "none"}, "run_times": {"this_property": ["Our DFT code, r²SCAN single point with Bader charges (7 atoms, 500 k-points): 18 s on 4 vCPUs (Intel Xeon)."]}}